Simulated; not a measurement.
{"formula": "La2Pd3P4", "space_group": "P-4m2", "property": "optical response and colour of a metal", "method": {"name": "r²SCAN", "program": "dft", "known_error": "In our tests on 21 metals, its reflectance near 633 nm missed the measured one by 4 percentage points in the median, but by 19 to 28 in copper, TiN and AuAl₂, and in an earlier test by 38 in VN."}, "notes": ["The spectrum is that of independent particles, without local fields or spin–orbit coupling. The free electrons' damping isn't calculated, but taken as 0.1 eV. The transitions between bands are smeared by 0.1 eV, and their lifetimes, which would smooth peaks and dips, are left out.", "A reflectance is a flat surface's at normal incidence, and the colour is that of its mirror reflection in daylight. They and ε are means over polarisations. The film is free-standing and has that mean ε, and the sunlight is AM1.5G. The sphere is far smaller than the wavelength, and a value for a range is a mean over photon energy. The dip is the lowest clear local minimum from 390 to 750 nm, and its place is only rough.", "r²SCAN misplaces the f levels of La, so the transitions from or to them are unreliable.", "The lowest plasmon is taken as the first energy at which ε₁ rises through zero with an ε₂ under 2, or under 5 if that zero is sharp. The strongest peak of energy loss can lie far higher. Over 8 eV ε₁ often grazes zero, so the plasmon can be many eV wide, and another zero could have counted. Its energy hasn't been tested against measurement."], "values": {"unscreened_plasma_energy_of_free_electrons_eV": 3.47, "least_unscreened_plasma_energy_over_polarisations_eV": 2.59, "polarisation_of_plasmon_and_onset": "across c", "lowest_plasmon_eV": 15.77, "interband_onset_eV": null, "reflectance_percent": {"450 nm": 43, "550 nm": 40, "633 nm": 37, "650 nm": 37}, "permittivity_at_633_nm": {"ε1": 6.7, "ε2": 11}, "dip_in_reflectance": {"wavelength_nm": 700, "reflectance_percent": 35}, "interband_ε2": {"0.5 eV": 22, "0.75 eV": 22, "1 eV": 14, "1.25 eV": 15, "1.5 eV": 12, "2 eV": 11, "3 eV": 12, "5 eV": 7.8}, "colour_CIELAB": {"L*": 69, "a*": -1, "b*": -3, "C*": 4}, "sunlight_absorbed_by_an_opaque_piece_percent": 55, "daylight_through_a_10_nm_film_percent": 36, "width_of_hyperbolic_range_eV": 0.0, "absorption_of_a_small_sphere_in_water_um2_per_um3": {"400 to 700 nm": 12, "700 to 1350 nm": 9.4}, "mean_interband_ε2_from_800_to_2500_nm": 17}, "structure": {"cell": {"a": 4.194, "c": 9.705}, "sites": [["La", "2g", 0, 0.5, 0.2657], ["Pd", "1a", 0, 0, 0], ["Pd", "1b", 0.5, 0.5, 0], ["Pd", "1c", 0.5, 0.5, 0.5], ["P", "2g", 0, 0.5, 0.635], ["P", "2g", 0, 0.5, 0.8645]], "relaxed_in": "r²SCAN", "starting_structure": "a calculated one, made by putting other elements into a structure from the Materials Project or the Crystallography Open Database and relaxing it with the learned potential PET-OMat"}, "ground_state": {"method": "r²SCAN", "program": "dft", "energy_above_hull_meV_per_atom": 9, "magnetic_order": "none"}, "notes_on_the_results": {"notes": ["The free electrons' plasma energy is 3.47 eV (3.8 across c and 2.6 along c). The plasmon is given for light polarised across c, where the crystal conducts best. That polarisation's ε₁ first rises through zero at 1.25 eV, but with an ε₂ of 7.6 that is too damped to count as a plasmon. The lowest zero that is sharp, or has little loss, is the plasmon at 15.77 eV.", "Up to 8 eV, the mean ε₂ of the transitions between bands has a local peak of 13 at 2.7 eV. For light polarised across c, the ε₂ of the transitions between bands is already over 1 at 0.3 eV, the lowest energy that is looked at, so no onset is given. A clear window, in which it stays under 1 just above the plasmon, is looked for only where the plasmon lies under 5 eV.", "At 633 nm, by axis, ε is 8.2 + 6.6i across c and 3.6 + 19i along c. Depending on the polarisation, it reflects 31% across c and 50% along c, a contrast of 20 points by the unrounded values.", "Between 0.5 and 5 eV, a small sphere of it in water absorbs with its most prominent peak at 1.22 eV, where its cross-section for each volume is 11 μm² per μm³ and ε is −0.66 + 7.8i for the polarisation that absorbs most. By 5 eV that cross-section has risen further, to 47. The sphere's plasmon needs ε₁ near −3.5 and a small ε₂.", "From 2.70 eV to 3.34 eV, ε₁ is negative for one polarisation and positive for another, and that is the widest of several such stretches. But to count as hyperbolic it has to be larger in size than ε₂ in both, and no such range is 0.05 eV wide. Within that stretch it comes nearest at 2.92 eV, where ε is 7.1 + 12i across c and −1.9 + 12i along c."]}, "run_times": {"this_property": ["r²SCAN single point with independent-particle optics (9 atoms, 384 k-points, 192-point k-mesh for the optics, 138 bands, k·p interpolation between the k-points): 91 s on 4 vCPUs (AMD EPYC)."]}}